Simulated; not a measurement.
{"material": "amorphous Si₄₅Al₃₀B₂₅ oxynitride with 19% N", "family": "silicate glasses and oxynitrides", "design": {"base": "Si", "second": "B", "second_percent": 25, "third": "Al", "third_percent": 30, "fourth": null, "fourth_percent": 0, "nitrogen": 19}, "nominal_atomic_percent": {"Al": 11.65, "B": 9.71, "N": 11.62, "O": 49.55, "Si": 17.47}, "method": "The learned potential PET-MAD-S 1.6 cooled 6 melts of about 103 atoms (starting temperature 4000 to 4400 K) at 110 to 120 K/ps, with its pressure corrected to DFT's, to 45% of their starting temperature, and then to 300 K in a few ps. r²SCAN+rVV10 then relaxed each glass's atoms and volume at 0 K. Springs kept the hot anions from pairing. So fast a quench leaves more disorder than a real glass has, and the composition may really crystallise or unmix. VASP then calculated the cells in r²SCAN+rVV10 at one k-point, without spin. A cell counts as relaxed if no force is over 0.15 eV/Å. A learned potential proposes how the ions follow a strain or a field, and directions in which it slides are pinned. That can leave one cell's modulus a fifth too high. The moduli are Voigt's averages, an upper bound. Neighbours are counted within 1.32 times the cation's usual distance to its three nearest anions, and their means are over the cations. The mean bond length averages each kind of bond's median. The formation energy is from the elements' crystals and molecules, whose runs had their own cutoff and k-meshes, with no correction. The electrons' responses are plain r²SCAN's. The spectrum is of independent electrons on a finer mesh, with the empty bands raised by HSE06's shift. Tauc's line is fitted where α is 30,000 to 200,000 per cm, and no gap is given where it ends well below the cells' lowest transitions. The index is at 633 nm, from ε∞ in a finite field, with that spectrum's dispersion.", "check_against_measurements": {"summary": "Against measurements on dense films and bulk glasses of oxides and oxynitrides, this method's mean error, and its root-mean-square error in a change, were: density 1% low and 5% (45 cases); Young's modulus 18% low and 21% (29 cases); index 1% high and 3% (34 cases); dielectric constant κ 3% low and 37% (76 cases); Tauc gap 13% low and 23% (31 cases, and 1 with no value). Over amorphous materials of all sorts, they were 1% high and 2% for 50 bond lengths, and 1% high and 13% for 53 coordination numbers. No formation energy or thermal conductivity was compared.", "properties": {"density": {"bar": "met", "least_change_taken_as_resolved": "12%"}, "Young's modulus": {"bar": "missed, with an error in a change of 21% (23% among films), against a bar of 11% and 64% for predicting no change", "least_change_taken_as_resolved": "26%"}, "refractive index": {"bar": "missed, with an error in a change of 4.1% among films, against a bar of 3.5% and 19% for predicting no change", "least_change_taken_as_resolved": "7%"}, "dielectric constant κ": {"bar": "missed, with an error in a change of 37% (45% among films), against a bar of 15% and 90% for predicting no change", "least_change_taken_as_resolved": "57%"}, "Tauc gap": {"bar": "missed, with an error in a change of 23%, against a bar of 9% and 39% for predicting no change", "least_change_taken_as_resolved": "26%"}, "mean bond length": {"bar": "missed, with an error in a change of 2.7% among films, against a bar of 2% and 22% for predicting no change", "least_change_taken_as_resolved": "4%"}, "mean coordination number": {"bar": "missed, with an error in a change of 13% (15% among films), against a bar of 10% and 69% for predicting no change", "least_change_taken_as_resolved": "17%"}}}, "density_g_per_cm3": {"mean": 2.515, "standard_error": 0.043, "cells": 6}, "youngs_modulus_gpa": {"mean": 97.867, "standard_error": 7.963, "cells": 6}, "refractive_index": {"mean": 1.616, "standard_error": 0.012, "cells": 4}, "static_dielectric_constant": {"mean": 5.438, "standard_error": 0.179, "cells": 4}, "tauc_gap_ev": {"mean": 5.746, "standard_error": 0.06, "cells": 4}, "mean_coordination": {"mean": 3.829, "standard_error": 0.02, "cells": 6}, "mean_bond_length_angstrom": {"mean": 1.654, "standard_error": 0.003, "cells": 6}, "formation_energy_ev_per_atom": {"mean": -2.511, "standard_error": 0.006, "cells": 6}, "reuss_lower_bound_on_youngs_modulus_gpa": 83.43, "neighbours": {"Al": {"N": {"number": 0.861, "median_distance_angstrom": 1.891}, "O": {"number": 3.403, "median_distance_angstrom": 1.798}}, "B": {"N": {"number": 0.883, "median_distance_angstrom": 1.438}, "O": {"number": 2.1, "median_distance_angstrom": 1.371}}, "N": {"Al": {"number": 0.861, "median_distance_angstrom": 1.891}, "B": {"number": 0.736, "median_distance_angstrom": 1.438}, "Si": {"number": 1.528, "median_distance_angstrom": 1.721}}, "O": {"Al": {"number": 0.801, "median_distance_angstrom": 1.798}, "B": {"number": 0.412, "median_distance_angstrom": 1.371}, "Si": {"number": 1.056, "median_distance_angstrom": 1.622}}, "Si": {"N": {"number": 1.019, "median_distance_angstrom": 1.721}, "O": {"number": 2.991, "median_distance_angstrom": 1.622}}}, "spectrum": {"note": "Near and below the gap it includes the defect states that so fast a quench leaves.", "photon_energy_ev": [4.7, 5.2, 5.7, 6.2, 6.7, 7.2, 7.7, 8.2, 8.7], "epsilon_2": [0.001, 0.006, 0.015, 0.079, 0.204, 0.324, 0.574, 0.844, 1.2]}, "notes_on_the_results": {"remarks": ["HSE06's highest filled and lowest empty levels at Γ, which may be a defect's, lie 4.87, 5.41, 5.09, 4.70 eV apart in the cells. It puts the six levels on each side of the gap 0.99 eV further apart, on average, than r²SCAN does.", "Tauc's line is fitted to the cells' mean r²SCAN spectrum of independent electrons, raised by that much, where α is 30,000 to 200,000 cm⁻¹. α first reaches 10,000 cm⁻¹ at 6.10 eV and 100,000 cm⁻¹ at 7.60 eV.", "The cells' own indices are 1.645, 1.598, 1.594, 1.627, and those cells' mean density is 2.501 g/cm³."]}, "run_times": ["melt and quench on the learned potential PET-MAD-S 1.6 (with VASP's single points, to correct its pressure), 6 runs (103 atoms): 2,671 to 11,131 s each on 4 vCPUs (AMD EPYC, Intel Xeon).", "r²SCAN+rVV10 relaxation in VASP, 6 runs (103 atoms): 228 to 534 s each on 16 vCPUs (AMD EPYC, Intel Xeon).", "r²SCAN response to a field in VASP, 4 runs (103 atoms): 458 to 1,554 s each on 16 vCPUs (AMD EPYC, Intel Xeon).", "r²SCAN+rVV10 force constants in VASP, 4 runs (103 atoms): 311 to 730 s each on 16 vCPUs (AMD EPYC, Intel Xeon).", "r²SCAN+rVV10 elastic constants in VASP, 6 runs (103 atoms): 590 to 825 s each on 16 vCPUs (AMD EPYC, Intel Xeon).", "HSE06 levels in VASP, 4 runs (103 atoms): 96 to 198 s each on 16 vCPUs (AMD EPYC, Intel Xeon).", "r²SCAN optical spectrum in VASP, 4 runs (103 atoms): 371 to 855 s each on 16 vCPUs (AMD EPYC, Intel Xeon).", "r²SCAN response to a field in VASP (again, by damped steps, as the Born charges had missed their sum rule) (103 atoms): 1,775 s on 16 vCPUs (AMD EPYC)."]}